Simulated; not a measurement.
{"formula": "Sr2CaSnH2", "space_group": "Cmcm", "property": "Mössbauer parameters", "of": {"nucleus": "119Sn"}, "method": {"name": "r²SCAN+rVV10", "program": "dft", "known_error": "In our tests its isomer shifts missed 27 measured ones by 0.12 mm/s on average, and its splittings were typically a quarter off, and too large for tin(II)."}, "notes": ["The parameters are for atoms at rest. Velocities are for the γ ray of 23.87 keV. The splitting has the sign of eQVzz, for the excited level's tabulated quadrupole moment Q of −132 mb (Stone, IAEA, INDC(NDS)-0833, 2021).", "The isomer shift is against CaSnO₃ or SnO₂, from the density at the nucleus by a straight line that is fitted to the measured shifts of 27 sites. How well it ranks similar crystals hasn't been tested.", "Spin–orbit coupling is left out, which can move the gradients at and beside Sn. In our tests it moved some heavy elements' by next to nothing, and Bi's in Bi₂Se₃ by over half."], "caution": "The crystal's structure or ground state is in some doubt; see the notes after the results.", "values": {"sites": {"Sn": {"isomer_shift_mm_per_s": 1.82, "quadrupole_splitting_mm_per_s": 0.54, "Vzz_1e21_V_per_m2": -6.15, "asymmetry": 0.6, "Vzz_axis": "along c"}}}, "structure": {"cell": {"a": 9.427, "b": 11.817, "c": 5.4}, "sites": [["Sr", "8g", 0.2031, 0.1164, 0.25], ["Ca", "4c", 0, 0.3987, 0.25], ["Sn", "4c", 0, 0.7991, 0.25], ["H", "8e", 0.356, 0, 0]], "relaxed_in": "r²SCAN+rVV10", "starting_structure": "a calculated one from the Open Quantum Materials Database"}, "ground_state": {"method": "r²SCAN+rVV10", "program": "dft", "energy_above_hull_meV_per_atom": 18, "magnetic_order": "none"}, "notes_on_the_results": {"notes": ["By Löwdin's projections, Sn's valence shell holds 1.36 s and 3.43 p electrons, of which the p orbital along the axis of Vzz holds 1.19 electrons, and the two across it 1.12 each on average. These counts move charge from anions to cations, so they compare only between sites with like neighbours, and to about 0.03 electron. In our tests an imbalance of under 0.2 electron followed the gradient poorly. In a few test crystals an s electron was worth about +3.6 mm/s of shift, and a p electron −0.4.", "The remaining notes are on the crystal's structure and ground state.", "At its size, the gap in r²SCAN+rVV10 is typically 20 to 40% too narrow, by our tests, and can be under half the real one."]}, "run_times": {"this_property": ["r²SCAN+rVV10 single point with electric field gradients (12 atoms, 128 k-points): 15 s on 4 vCPUs (Intel Xeon).", "r²SCAN+rVV10 single point (12 atoms, 128 k-points): 31 s on 4 vCPUs (Intel Xeon).", "Together these used 3.1 vCPU-minutes."]}}